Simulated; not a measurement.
{"formula": "BaOs2O8", "space_group": "C2/m", "property": "orbital make-up of the electronic states", "method": {"name": "r²SCAN+rVV10, with Löwdin's projections of the states", "program": "our DFT code", "known_error": "In our tests on 61 crystals, our DFT code and VASP agreed within 0.05 eV on a centre and 1 point on a share nine times in ten, but another choice of orbitals often changes a share by 10 to 60% of itself, and typically moves a centre by 0.1 eV, or by 0.3 for an early metal's d and 0.7 for a metal's p."}, "notes": ["Our DFT code projects the states on free atoms' orbitals, made orthogonal by Löwdin's method, and our own script averages over energy, so counts and shares are approximate.", "A shell's centre is the mean energy of the middle 80% of its filled states, over all its element's atoms, and its marks are the means around their 10% and 90% points. Its count includes its share of the bonds, so a formally empty shell has one too.", "What a shell has below the lowest energy that is counted, as in the 2s bands of N, O and F, is left out, so its count can be short.", "Energies are from the valence-band top, and states are counted down to −12 eV, or −17 for Ba 5p. A shell may have gaps between its marks, so its centre is a mean and needn't be a level. Weight in a distant band can pull a mark far out, and the centre too.", "The shares of the highest filled and the lowest empty state are means over any states that are degenerate with them. Those within 0.3 eV can differ, since a flatter band nearby can outweigh that state.", "The rest of the states lies in shells that aren't named, such as most elements' outer s, or in no orbital, as between the atoms. Most metals' empty p shells aren't projected on, so their neighbours' counts and shares take in part of that weight.", "The empty d shell of Ba is projected on for the shares, and not for the counts.", "The d shell of Ba is wide enough to take in part of the neighbours' states, so its weight in the filled states can be too high.", "These states are calculated without spin–orbit coupling, which would split Ba 5p and Os 5d.", "The remaining notes are on the crystal's structure and ground state.", "r²SCAN+rVV10 can choose the wrong magnetic order, or give one to a crystal that really has none."], "caution": "The crystal's structure or ground state is in some doubt; see the notes after the results.", "values": {"filled_shells": {"Ba 5p": {"electrons_per_atom": 5.9, "centre_eV": -12.59, "lower_mark_eV": -12.7, "upper_mark_eV": -11.7}, "Os 5d": {"electrons_per_atom": 4.8, "centre_eV": -7.25, "lower_mark_eV": -7.9, "upper_mark_eV": -3.5}, "O 2p": {"electrons_per_atom": 4.7, "centre_eV": -4.79, "lower_mark_eV": -7.6, "upper_mark_eV": -2.9}}, "shares_within_0.3_eV_of_the_valence_band_top_percent": {"O 2p": 54, "Os 5d": 40, "Ba 5d": 1, "the rest": 5}, "shares_within_0.3_eV_of_the_conduction_band_bottom_percent": {"O 2p": 48, "Os 5d": 44, "Ba 5d": 4, "the rest": 3}, "shares_of_the_highest_filled_state_percent": {"O 2p": 56, "Os 5d": 39, "Ba 5d": 1, "the rest": 4}, "shares_of_the_lowest_empty_state_percent": {"Os 5d": 47, "O 2p": 42, "Ba 5d": 9, "the rest": 2}}, "structure": {"cell": {"a": 13.538, "b": 5.701, "c": 4.635, "beta": 108.01}, "sites": [["Ba", "2a", 0, 0, 0], ["Os", "4i", 0.3479, 0, 0.4338], ["O", "4i", 0.2154, 0, 0.2447], ["O", "4i", 0.391, 0, 0.8296], ["O", "8j", 0.1044, 0.2335, 0.6477]], "relaxed_in": "r²SCAN+rVV10", "starting_structure": "a calculated one, made by putting other elements into a structure from the Materials Project or the Crystallography Open Database and relaxing it with the learned potential PET-OMat"}, "ground_state": {"method": "r²SCAN+rVV10", "program": "our DFT code", "energy_above_hull_meV_per_atom": 56, "magnetic_order": "antiferromagnetic"}, "notes_on_the_results": {"notes": ["The highest energy at which Ba 5p holds most of the states is −12.50 eV, and the next band begins 4.25 eV above that.", "The remaining notes are on the crystal's structure and ground state.", "The crystal's relaxation began in space group P-3m1 with 11 atoms in the primitive cell, and didn't keep that symmetry.", "In r²SCAN+rVV10, a gap as narrow as this crystal's is often half the real one, or less."]}, "run_times": {"this_property": ["Our DFT code, r²SCAN+rVV10 single point with density of states, 2 runs (22 atoms, 144 k-points, 847-point k-mesh for the density of states, spin-polarised): 2.2 to 2.3 min each on 16 vCPUs (Intel Xeon).", "Of these, the runs added for the analysis of the shells (methods run: r²SCAN+rVV10) used 36 vCPU-minutes.", "Of these, the runs added for the analysis of the band edges (methods run: r²SCAN+rVV10) used 35 vCPU-minutes.", "A calculation may also rest on runs that weren't added for it."]}}